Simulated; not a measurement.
{"formula": "SrNiF6", "space_group": "R-3m", "property": "point defect", "of": {"defect": "Y on Sr's site"}, "method": {"name": "HSE06 supercell at one k-point, with the atoms held where r²SCAN left them after a search in PBEsol, and corrected for its size", "program": "VASP 6.6.1, with our DFT code for the band gap and the permittivities, and pydefect 0.10.1 for the correction"}, "notes": ["Charges from +1 to −1 were calculated, in a supercell of 72 atoms whose images lie 9.7 Å apart. There, at one mean-value k-point, away from Γ, VASP relaxed eleven defect structures with PBEsol, and then, with r²SCAN, the best at each charge that the defect held. A relaxation stops, often at its first step in the second functional, once it is predicted to gain under 4 meV more in the first or 8 meV in the second, and that gain is counted. One that runs out of steps may have up to 50 meV left. The size correction (after Kumagai and Oba) uses a static permittivity of 7.5 to 10.2 by axis.", "Only the nearest neighbours are listed, so longer bonds may be left out. The host's Ni may turn high-spin beside a defect, which wasn't sought, so lower states may have been missed.", "In such a compound of Ni, HSE06's gap may be too wide as well as too narrow, and the levels' depths err with it.", "The remaining notes are on the crystal's structure and ground state.", "The gap of a halide in r²SCAN is typically 25 to 35% too narrow, by our tests."], "caution": "Some of these results are doubtful; see the notes after them.", "structure": {"cell": {"a": 7.106, "c": 6.625}, "sites": [["Sr", "3a", 0, 0, 0], ["Ni", "3b", 0, 0, 0.5], ["F", "18h", 0.115, 0.885, 0.6614]], "relaxed_in": "r²SCAN", "starting_structure": "a measured one from the Crystallography Open Database"}, "values": {"host_band_gap_eV": 3.94, "stable_charges": [1, 0], "further_charges_may_be_stable": true, "transition_levels": [{"charges": "+1/0", "above_valence_band_eV": 2.25, "below_conduction_band_eV": 1.68}]}, "ground_state": {"method": "r²SCAN", "program": "our DFT code", "energy_above_hull_meV_per_atom": 0, "magnetic_order": "none"}, "notes_on_the_results": {"notes": ["VASP then ran HSE06 on two of the defect's structures and on the perfect cell, with the atoms held. Those are the states that were stable in r²SCAN or might become so, and the hybrid hasn't tested any other charge. The valence-band top is the perfect cell's highest level, moved by r²SCAN's step from its k-point to the true top, and the gap of 3.9 eV is HSE06's by our DFT code.", "As the Fermi level rises through the gap, the defect's charge goes from +1 to 0. (+1/0) lies 2.25 eV above the valence-band top and 1.68 eV below the conduction-band bottom. No negative state was found to be stable in the gap (but no starting structure put a second electron into the first one's distortion).", "Counting from the valence-band top, the study from r²SCAN's energies, in the same gap, has (+1/0) at 2.24 eV. That study's energy at a charge of 0 isn't plain r²SCAN's, whose self-interaction tends to spread a carrier. The trapped electron's energy is taken from its orbital, as calculated in the same structure without that carrier.", "At a charge of +1, it has 12 F at 2.37 to 2.87 Å, where Sr had 12 F at 2.65 to 2.69 Å. At a charge of 0, with one unpaired electron and 76% of the atoms' spin on one Ni, it has 11 F at 2.24 to 2.78 Å, where Sr had 12 F at 2.65 to 2.69 Å (of which 1 F is now 2.90 Å away), and lies 0.3 Å off the site.", "At a charge of 0, HSE06 leaves a force of 0.9 eV/Å, net of any in the perfect cell, on an atom, so that state might gain up to some tenths of an eV by relaxing. With self-interaction taken out, the study in r²SCAN traps an electron 1.70 eV from the conduction-band bottom, at a charge of 0. Methods can differ by half an eV or more on such a carrier, even on one structure.", "At a charge of −1 the extra electrons spread widely from each of the search's usual starting structures that settled in PBEsol, whose conduction band lies too low. A DX centre isn't ruled out.", "The remaining notes are on the crystal's structure and ground state.", "An estimate puts this formula's other structure higher. It rests on a stored DFT result in our DFT code's r²SCAN."], "on_the_method": {"known_error": "Twenty donors' levels were 0.13 eV from measured ones on average, but the eight deeper than 0.1 eV were 0.3 off and the worst 1.2."}}, "run_times": {"this_property": ["Our DFT code, r²SCAN single point (8 atoms, 100 k-points): 7 s on 4 vCPUs (AMD EPYC).", "Our DFT code, HSE06 single point with band energies (8 atoms, 5×5×5 k-mesh, bands at 3 k-points): 30 s on 16 vCPUs (AMD EPYC).", "Our DFT code, r²SCAN single point with band energies (8 atoms, 176 k-points, bands at 4 k-points): 6 s on 4 vCPUs (AMD EPYC).", "Our DFT code, r²SCAN DFPT Γ-point phonons, permittivity and Born charges with their ground state (8 atoms, 160 k-points, further k-points of its own for the field's response): 22 s on 16 vCPUs (AMD EPYC).", "pydefect, finite-size charge corrections, 20 runs: 2 to 4 s each on 4 vCPUs (AMD EPYC), summing to 60 s.", "Its runs, timed or not, include those on the perfect crystal, and the semilocal search for the defect's structures."]}}